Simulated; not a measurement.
{"formula": "InSeI", "space_group": "P3m1", "property": "relaxed structure and formation energy", "method": {"name": "r²SCAN+rVV10", "program": "dft", "known_error": "On layered crystals in our tests, it missed measured formation enthalpies by 0.08 eV per atom and volumes by 1.9% on average. Its competing phases and elements may have used any of our builds. Put on one zero, their energies agreed within 0.13 meV per atom in nine of ten, but about one magnetic run in fifty ended in another state."}, "notes": ["A learned potential took the relaxation's first steps, and DFT finished it. No distortion of lower symmetry was looked for, except any that an order of spins or orbitals brings, so the crystal may be unstable against one.", "The values with spin–orbit coupling rest on a further run, with no atom moved. All the others leave it out.", "The hull is built from a list of measured and predicted phases of these elements, in the same method. Most of those were relaxed by a learned potential and then loosely by DFT, which in a few left the potential's cell as it was.", "The formation energy is relative to fcc In, trigonal Se and solid I₂.", "The gap in r²SCAN+rVV10 is typically 20 to 30% too narrow, by our tests.", "With spin–orbit coupling a gap in r²SCAN+rVV10 is usually too narrow, so it needn't be nearer the real one than the gap without."], "structure": {"cell": {"a": 4.036, "c": 6.605}, "sites": [["In", "1a", 0, 0, 0], ["Se", "1b", "1/3", "2/3", 0.1966], ["I", "1c", "2/3", "1/3", 0.6937]], "relaxed_in": "r²SCAN+rVV10", "before_relaxation": {"source": "a calculated one from the Alexandria database", "space_group": "P3m1", "cell": {"a": 4.091, "c": 7.222}, "sites": [["In", "1a", 0, 0, 0], ["Se", "1b", "1/3", "2/3", 0.1815], ["I", "1c", "2/3", "1/3", 0.7161]]}}, "values": {"formation_energy_eV_per_atom": -0.653, "energy_above_hull_meV_per_atom": 0, "cohesive_energy_eV_per_atom": 2.92, "band_gap_eV": 1.67, "gap_is_direct": false, "least_direct_gap_eV": 1.98, "density_g_per_cm3": 5.71, "volume_Å3_per_atom": 31.06, "magnetic_order": "none", "formation_energy_with_spin_orbit_eV_per_atom": -0.648, "band_gap_with_spin_orbit_eV": 1.5, "least_direct_gap_with_spin_orbit_eV": 1.8, "dimensions_of_bonding": 2, "is_polar": true, "nearest_neighbours_Å": {"In–Se": 2.67, "In–I": 3.09}, "neighbours": {"In": "3 Se at 2.67 Å and 3 I at 3.09 Å [InSe₃I₃ octahedron, angles 82 to 98°]", "Se": "3 In at 2.67 Å", "I": "3 In at 3.09 Å"}, "lowest_mixture_of_other_formulas": [{"formula": "In2Se3", "space_group": "I4_1/amd", "share_of_atoms": 0.556, "formation_energy_eV_per_atom": -0.674, "structure_is_by_analogy": true}, {"formula": "InI3", "space_group": "C2/m", "share_of_atoms": 0.444, "formation_energy_eV_per_atom": -0.614, "structure_is_by_analogy": true}], "energy_above_that_mixture_meV_per_atom": -6}, "measured": ["Measured on InSeI (tetragonal, I41/a): density 4.69 g/cm³ (experimental density, not X-ray).", "Measured on InSeI (I41/a): volume 36.45 Å³/atom (diffraction)."], "notes_on_the_results": {"notes": ["Through its 3 Se and 3 I, In shares edges with 6 In.", "The strongest bonds, judged by their lengths, form layers, and the shortest contact between those is Se–I at 4.03 Å.", "Another structure of this formula, a measured one (COD 1525203) in space group I4_1/a, lies 3 meV per atom below the crystal, which counts as a tie, and its volume is about 18% larger.", "No moments survive from a start with parallel spins.", "The band gap is indirect, from a point near k = (0.07, 0.07, 0) to a point near k = (0, 0.47, 0.38). The least direct gap lies at Γ. Here k is in the reciprocal axes of the conventional cell."]}, "run_times": {"relaxation_and_ground_state": ["The learned potential PET-MAD, first guess at the structure, which DFT may not use (3 atoms): 16 s on 4 vCPUs (AMD EPYC).", "r²SCAN+rVV10 single point, 2 runs (3 atoms): 5 s (75 k-points) and 8 s (144 k-points, spin-polarised) on 4 vCPUs (Intel Xeon).", "r²SCAN+rVV10 relaxation, 2 runs (3 atoms): 15 s (144 k-points, 8 steps) and 16 s (450 k-points, 4 steps) on 4 vCPUs (Intel Xeon).", "r²SCAN+rVV10 single point with band energies, 3 runs (3 atoms, 144 k-points): from 6 s (bands at 30 k-points) to 12 s (bands at 105 k-points) on 4 vCPUs (Intel Xeon), summing to 27 s.", "r²SCAN+rVV10+SOC single point with band energies (3 atoms, 75 k-points, bands at 10 k-points): 8 s on 4 vCPUs (Intel Xeon).", "r²SCAN+rVV10+SOC single point with band energies (3 atoms, 75 k-points, with a search for the band edges over many further k-points): 6 s on 16 vCPUs (Intel Xeon).", "Together these used 7.9 vCPU-minutes."]}}